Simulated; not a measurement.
{"formula": "RuIn3", "space_group": "P4_2/mnm", "property": "the band gap in LAK, TASK, mTASK or HLE17, semilocal stand-ins for a hybrid", "method": {"name": "a meta-GGA made for gaps, starting from the crystal as relaxed in r²SCAN", "program": "VASP 6.6.1", "settings": {"functional": "TASK"}, "run_in": "TASK", "in_general": "Each meta-GGA is self-consistent on the ground state's structure and magnetic order, without spin–orbit coupling. Against measured gaps, our mean signed errors for s–p semiconductors and for insulators over 4.5 eV were: TASK +0.1 and −0.5 eV, mTASK +0.4 and +0.5, LAK −0.2 and −2.4, HLE17 −0.3 and −1.7, and r²SCAN −0.6 and −2.5. All were low for oxides with empty d shells, and TASK averaged −0.7 in oxides and fluorides. VASP gives the levels, and our own scripts find the band edges. Any check in GPAW calls Libxc through a wrapper of our own for LAK and HLE17, and makes some of its PAW files afresh."}, "structure": {"cell": {"a": 7.023, "c": 7.298}, "sites": [["Ru", "4f", 0.1561, 0.1561, 0], ["In", "4c", 0, 0.5, 0], ["In", "8j", 0.3449, 0.3449, 0.2636]], "relaxed_in": "r²SCAN", "starting_structure": "a calculated one from the Materials Project"}, "values": {"band_gap_in_TASK_in_eV": 0.55, "excess_of_the_least_direct_gap_over_the_band_gap_in_TASK_in_eV": 0.36}, "notes_on_the_results": {"notes": ["Band gap in TASK, by VASP, on the structure that r²SCAN gave: 0.55 eV, indirect, from a point near k = (0.46, 0.42, 0.5) to a point near k = (0, 0, 0.39). The least direct gap is 0.91 eV, at a point near k = (0.37, 0.37, 0). Here k is in the reciprocal axes of the conventional cell.", "Band gap in r²SCAN itself, by our DFT code in the ground state: 0.39 eV, indirect, from a point near k = (0.46, 0.42, 0.5) to a point near k = (0, 0, 0.4)."]}, "run_times": {"this_calculation": ["VASP, TASK ground state and band-edge search (16 atoms, 48 k-points): 24 min on 16 vCPUs (Intel Xeon)."]}}